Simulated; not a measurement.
{"formula": "Nb4Cr5MnFe2", "space_group": "Amm2", "property": "electric field gradients and quadrupole couplings", "method": {"name": "r²SCAN", "program": "dft", "known_error": "In our tests on 74 crystals, none a known magnet or with a U, 83 quadrupole couplings lay typically 10% from the measured ones, but small ones can be far off, and in four salts with nearly degenerate d orbitals Fe's Mössbauer splittings were mostly 1.6 to 3 times too large."}, "notes": ["The gradients are for atoms at rest. Vzz is the tensor's principal value of largest size. A coupling is the size of eQVzz/h, for the isotope's tabulated quadrupole moment Q (Stone, IAEA, INDC(NDS)-0833, 2021). A site's number counts its element's sites in the structure's order.", "The remaining notes are on the crystal's structure and ground state.", "r²SCAN puts the magnetic metals Cr, Fe and Co too low in energy beside many of their compounds, so one that has been made can seem unstable, most of all where that element is among its competing phases.", "r²SCAN can give a metal moments that are too large, or that the real one lacks, and can choose the wrong order."], "caution": "The crystal's structure or ground state is in some doubt; see the notes after the results.", "structure": {"cell": {"a": 7.969, "b": 4.835, "c": 8.68}, "sites": [["Nb", "4c", 0.1879, 0, 0], ["Nb", "4c", 0.3102, 0, 0.3318], ["Cr", "2a", 0, 0, 0.4962], ["Cr", "4c", 0.2437, 0, 0.6655], ["Cr", "4e", 0.5, 0.2495, 0.0842], ["Mn", "2b", 0.5, 0, 0.8383], ["Fe", "4d", 0, 0.2457, 0.2513]], "relaxed_in": "r²SCAN", "starting_structure": "a calculated one, made by putting other elements into a structure from the Materials Project or the Crystallography Open Database and relaxing it with the learned potential PET-OMat"}, "values": {"sites": {"Nb1": {"Vzz_1e21_V_per_m2": -0.56, "asymmetry": 0.64, "Vzz_axis": "at 36° to its shortest bond (to Cr)", "isotope": "93Nb", "quadrupole_coupling_size_MHz": 4.37, "highest_NQR_line_MHz": 0.704}, "Nb2": {"Vzz_1e21_V_per_m2": -1.27, "asymmetry": 0.6, "Vzz_axis": "at 60° to its shortest bond (to Fe)", "isotope": "93Nb", "quadrupole_coupling_size_MHz": 9.8, "highest_NQR_line_MHz": 1.59}, "Cr1": {"Vzz_1e21_V_per_m2": 1.63, "asymmetry": 0.49, "isotope": "53Cr", "quadrupole_coupling_size_MHz": 5.91, "highest_NQR_line_MHz": 3.07}, "Cr2": {"Vzz_1e21_V_per_m2": -2.67, "asymmetry": 0.43, "isotope": "53Cr", "quadrupole_coupling_size_MHz": 9.69, "highest_NQR_line_MHz": 4.99}, "Cr3": {"Vzz_1e21_V_per_m2": -1.62, "asymmetry": 0.17, "isotope": "53Cr", "quadrupole_coupling_size_MHz": 5.88, "highest_NQR_line_MHz": 2.95}, "Mn": {"Vzz_1e21_V_per_m2": -1.84, "asymmetry": 0.09, "isotope": "55Mn", "quadrupole_coupling_size_MHz": 14.7, "highest_NQR_line_MHz": 4.4}, "Fe": {"Vzz_1e21_V_per_m2": -2.21, "asymmetry": 0.26}}}, "ground_state": {"method": "r²SCAN", "program": "dft", "energy_above_hull_meV_per_atom": 140, "magnetic_order": "ferrimagnetic", "kind_of_order_is_decided_in_this_method": false}, "notes_on_the_results": {"notes": ["By Löwdin's projections, Nb1's d orbitals hold 4.34 electrons, and dxy + dx²−y² − (dxz + dyz)/2 − dz² is +0.01, with z along the axis of Vzz; Nb2's d orbitals hold 4.31 electrons, and dxy + dx²−y² − (dxz + dyz)/2 − dz² is −0.02, with z along the axis of Vzz. These counts move charge from anions to cations, so they compare only between sites with like neighbours, and to about 0.03 electron. A positive imbalance makes Vzz more positive, but uneven p orbitals, which aren't counted, often outweigh it.", "At Cr1, Cr2, Cr3, Mn and Fe, a coarser mesh of k-points may change the gradient by up to a quarter, or by 0.04 × 10²¹ V/m² where it is small.", "The gradients are those of the magnetic state, whose order, uneven filling of the orbitals or slight distortion can give a site a gradient or an asymmetry that the structure's symmetry forbids. Where it makes a site's atoms differ, the largest is given. Vzz runs from −1.62 to +1.41 at Cr3 and from −2.21 to −2.00 at Fe. An NQR line leaves out the hyperfine field of that order, which would split it.", "The remaining notes are on the crystal's structure and ground state.", "The magnetic order is undecided, since the lowest states are too close to rank with confidence.", "In its magnetic order, a distortion strains the crystal by up to 0.9%, which is averaged out in the structure that is given."]}, "run_times": {"this_property": ["r²SCAN single point with electric field gradients, 2 runs (12 atoms, spin-polarised): 3.9 min (600 k-points) and 5.9 min (1,200 k-points) on 16 vCPUs (AMD EPYC).", "r²SCAN single point (12 atoms, 600 k-points, spin-polarised): 3.2 min on 16 vCPUs (AMD EPYC).", "Together these used 3.5 vCPU-hours."]}}